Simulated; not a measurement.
{"formula": "NiCu2", "space_group": "Cm", "property": "electric field gradients and quadrupole couplings", "method": {"name": "r²SCAN", "program": "our DFT code", "known_error": "In our tests on 74 crystals, none a known magnet or with a U, 83 quadrupole couplings lay typically 10% from the measured ones, but small ones can be far off, and in four salts with nearly degenerate d orbitals Fe's Mössbauer splittings were mostly 1.6 to 3 times too large."}, "notes": ["The gradients are for atoms at rest. Vzz is the tensor's principal value of largest size. A coupling is the size of eQVzz/h, for the isotope's tabulated quadrupole moment Q (Stone, IAEA, INDC(NDS)-0833, 2021). A site's number counts its element's sites in the structure's order.", "The gradients are those of the magnetic state, whose order, uneven filling of the orbitals or slight distortion can give a site a gradient or an asymmetry that the structure's symmetry forbids. Where it makes a site's atoms differ, the largest is given. An NQR line leaves out the hyperfine field of that order, which would split it."], "caution": "Some of these results are doubtful; see the notes after them.", "values": {"sites": {"Ni1": {"Vzz_1e21_V_per_m2": -2.92, "asymmetry": 0.05, "isotope": "61Ni", "quadrupole_coupling_size_MHz": 11.4, "highest_NQR_line_MHz": 5.72}, "Ni2": {"Vzz_1e21_V_per_m2": -2.83, "asymmetry": 0.08, "isotope": "61Ni", "quadrupole_coupling_size_MHz": 11.1, "highest_NQR_line_MHz": 5.55}, "Cu1": {"Vzz_1e21_V_per_m2": -0.94, "asymmetry": 0.24, "Vzz_axis": "at 74° to its shortest bond (to Cu)", "isotope": "63Cu", "quadrupole_coupling_size_MHz": 4.98, "highest_NQR_line_MHz": 2.51}, "Cu2": {"Vzz_1e21_V_per_m2": -1.02, "asymmetry": 0.41, "Vzz_axis": "towards a neighbouring Ni", "isotope": "63Cu", "quadrupole_coupling_size_MHz": 5.44, "highest_NQR_line_MHz": 2.79}, "Cu3": {"Vzz_1e21_V_per_m2": -0.9, "asymmetry": 0.08, "Vzz_axis": "at 90° to its shortest bond (to Cu)", "isotope": "63Cu", "quadrupole_coupling_size_MHz": 4.78, "highest_NQR_line_MHz": 2.39}, "Cu4": {"Vzz_1e21_V_per_m2": -1.15, "asymmetry": 0.1, "Vzz_axis": "at 80° to its shortest bond (to Cu)", "isotope": "63Cu", "quadrupole_coupling_size_MHz": 6.1, "highest_NQR_line_MHz": 3.06}}}, "structure": {"cell": {"a": 9.303, "b": 2.489, "c": 5.963, "beta": 106.02}, "sites": [["Ni", "2a", 0, 0, 0], ["Ni", "2a", 0.3386, 0, 0.6753], ["Cu", "2a", 0.0584, 0, 0.6164], ["Cu", "2a", 0.3925, 0, 0.2818], ["Cu", "2a", 0.6697, 0, 0.3375], ["Cu", "2a", 0.7239, 0, 0.9476]], "relaxed_in": "r²SCAN", "starting_structure": "a calculated one from the Alexandria database"}, "ground_state": {"method": "r²SCAN", "program": "our DFT code", "energy_above_hull_meV_per_atom": 42, "magnetic_order": "ferromagnetic", "kind_of_order_is_decided_in_this_method": false}, "notes_on_the_results": {"notes": ["By Löwdin's projections, Cu1's d orbitals hold 9.79 electrons, and dxy + dx²−y² − (dxz + dyz)/2 − dz² is +0.01, with z along the axis of Vzz; Cu2's d orbitals hold 9.79 electrons, and dxy + dx²−y² − (dxz + dyz)/2 − dz² is +0.01, with z along the axis of Vzz; Cu4's d orbitals hold 9.78 electrons, and dxy + dx²−y² − (dxz + dyz)/2 − dz² is +0.01, with z along the axis of Vzz. These counts move charge from anions to cations, so they compare only between sites with like neighbours, and to about 0.03 electron. A positive imbalance makes Vzz more positive, but uneven p orbitals, which aren't counted, often outweigh it.", "The gradient at Ni1 and Ni2 is less sure than the known error says. In our repeats of gradients over 0.3 × 10²¹ V/m² that passed our other checks, our DFT code's and VASP's sizes differed by over a quarter at 17 of 48 sites of Ni and 12 of 44 of Ir, against 4% of all others.", "At Ni1 and Ni2, a coarser mesh of k-points may change the gradient by up to a quarter, or by 0.04 × 10²¹ V/m² where it is small.", "The remaining notes are on the crystal's structure and ground state.", "Another structure of this formula, one from Alexandria in space group P-3m1, lies 21 meV per atom below the crystal.", "The magnetic order is undecided, since the lowest states are too close to rank with confidence. DFT often gives a metal weak moments that the real one lacks, so this one's may not be real."]}, "run_times": {"this_property": ["Our DFT code, r²SCAN single point with electric field gradients, 2 runs (6 atoms, spin-polarised): 4.8 min (3,240 k-points) and 11 min (7,056 k-points) on 16 vCPUs (Intel Xeon).", "Our DFT code, r²SCAN single point (6 atoms, 1,600 k-points, spin-polarised): 2.4 min on 16 vCPUs (Intel Xeon).", "Together these used 4.9 vCPU-hours."]}}